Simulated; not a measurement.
{"formula": "Ti5S8", "space_group": "Pm", "property": "electric field gradients and quadrupole couplings", "method": {"name": "r²SCAN+rVV10", "program": "dft", "known_error": "In our tests on 74 crystals, none a known magnet or with a U, 83 quadrupole couplings lay typically 10% from the measured ones, but small ones can be far off, and in four salts with nearly degenerate d orbitals Fe's Mössbauer splittings were mostly 1.6 to 3 times too large."}, "notes": ["The gradients are for atoms at rest. Vzz is the tensor's principal value of largest size. A coupling is the size of eQVzz/h, for the isotope's tabulated quadrupole moment Q (Stone, IAEA, INDC(NDS)-0833, 2021). A site's number counts its element's sites in the structure's order.", "The gradients are those of the magnetic state, whose order, uneven filling of the orbitals or slight distortion can give a site a gradient or an asymmetry that the structure's symmetry forbids. Where it makes a site's atoms differ, the largest is given. An NQR line leaves out the hyperfine field of that order, which would split it.", "The remaining notes are on the crystal's structure and ground state.", "Without a U, r²SCAN+rVV10 can turn an insulating sulfide or selenide with moments into a metal, as r²SCAN did GaV₄S₈ in our tests, though most such metals had no gap in HSE06 either.", "r²SCAN+rVV10 can give a metal moments that are too large, or that the real one lacks, and can choose the wrong order."], "caution": "Some of these results are doubtful; see the notes after them.", "structure": {"cell": {"a": 5.927, "b": 3.416, "c": 11.743, "beta": 99.18}, "sites": [["Ti", "1a", 0, 0, 0], ["Ti", "1a", 0.0859, 0, 0.2673], ["Ti", "1a", 0.5053, 0, 0.5077], ["Ti", "1b", 0.4862, 0.5, 0.0019], ["Ti", "1b", 1.0026, 0.5, 0.4997], ["S", "1a", 0.2038, 0, 0.6216], ["S", "1a", 0.3668, 0, 0.1296], ["S", "1a", 0.6228, 0, 0.8857], ["S", "1a", 0.7835, 0, 0.3767], ["S", "1b", 0.122, 0.5, 0.8796], ["S", "1b", 0.3051, 0.5, 0.377], ["S", "1b", 0.7089, 0.5, 0.6257], ["S", "1b", 0.8693, 0.5, 0.1319]], "relaxed_in": "r²SCAN+rVV10", "starting_structure": "a calculated one from the Alexandria database"}, "values": {"sites": {"Ti1": {"Vzz_1e21_V_per_m2": -3.08, "asymmetry": 0.3, "Vzz_axis": "at 63° to its shortest bond (to S)", "isotope": "49Ti", "quadrupole_coupling_size_MHz": 18.4, "highest_NQR_line_MHz": 3.9}, "Ti2": {"Vzz_1e21_V_per_m2": 1.26, "asymmetry": 0.76, "Vzz_axis": "along b", "isotope": "49Ti", "quadrupole_coupling_size_MHz": 7.55, "highest_NQR_line_MHz": 1.52}, "Ti3": {"Vzz_1e21_V_per_m2": -1.76, "asymmetry": 0.0, "Vzz_axis": "at 36° to its shortest bond (to S)", "isotope": "49Ti", "quadrupole_coupling_size_MHz": 10.5, "highest_NQR_line_MHz": 2.25}, "Ti4": {"Vzz_1e21_V_per_m2": -1.85, "asymmetry": 0.66, "Vzz_axis": "at 71° to its shortest bond (to S)", "isotope": "49Ti", "quadrupole_coupling_size_MHz": 11.0, "highest_NQR_line_MHz": 2.25}, "Ti5": {"Vzz_1e21_V_per_m2": -0.96, "asymmetry": 0.82, "Vzz_axis": "at 53° to its shortest bond (to S)", "isotope": "49Ti", "quadrupole_coupling_size_MHz": 5.73, "highest_NQR_line_MHz": 1.14}, "S1": {"Vzz_1e21_V_per_m2": -0.92, "asymmetry": 0.12, "isotope": "33S", "quadrupole_coupling_size_MHz": 1.55, "highest_NQR_line_MHz": 0.778}, "S2": {"Vzz_1e21_V_per_m2": 1.53, "asymmetry": 0.06, "isotope": "33S", "quadrupole_coupling_size_MHz": 2.56, "highest_NQR_line_MHz": 1.28}, "S3": {"Vzz_1e21_V_per_m2": -0.83, "asymmetry": 0.51, "isotope": "33S", "quadrupole_coupling_size_MHz": 1.38, "highest_NQR_line_MHz": 0.721}, "S4": {"Vzz_1e21_V_per_m2": -0.43, "asymmetry": 0.51, "isotope": "33S", "quadrupole_coupling_size_MHz": 0.725, "highest_NQR_line_MHz": 0.378}, "S5": {"Vzz_1e21_V_per_m2": -1.07, "asymmetry": 0.1, "isotope": "33S", "quadrupole_coupling_size_MHz": 1.79, "highest_NQR_line_MHz": 0.897}, "S6": {"Vzz_1e21_V_per_m2": -0.64, "asymmetry": 0.45, "isotope": "33S", "quadrupole_coupling_size_MHz": 1.08, "highest_NQR_line_MHz": 0.559}, "S7": {"Vzz_1e21_V_per_m2": -1.82, "asymmetry": 0.2, "isotope": "33S", "quadrupole_coupling_size_MHz": 3.05, "highest_NQR_line_MHz": 1.54}, "S8": {"Vzz_1e21_V_per_m2": -2.42, "asymmetry": 0.01, "isotope": "33S", "quadrupole_coupling_size_MHz": 4.06, "highest_NQR_line_MHz": 2.03}}}, "ground_state": {"method": "r²SCAN+rVV10", "program": "dft", "energy_above_hull_meV_per_atom": 41, "magnetic_order": "antiferromagnetic"}, "notes_on_the_results": {"notes": ["At S1, S2, S3, S4, S5, S6, S7 and S8, a coarser mesh of k-points may change the gradient by up to a quarter, or by 0.04 × 10²¹ V/m² where it is small.", "Where the asymmetry is near 1, Vzz's sign and axis say little.", "The remaining notes are on the crystal's structure and ground state.", "Another structure of this formula, one from the Materials Project in space group C2/m, lies 37 meV per atom below the crystal."]}, "run_times": {"this_property": ["r²SCAN+rVV10 single point with electric field gradients, 2 runs (26 atoms, spin-polarised): 99 s (108 k-points) and 2.7 min (216 k-points) on 16 vCPUs (AMD EPYC)."]}}